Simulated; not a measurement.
{"formula": "Sc6RuPd", "space_group": "I4/mmm", "property": "magnetic ordering temperature, exchange couplings and magnons", "method": {"name": "r²SCAN linear response, with a classical Monte Carlo", "program": "The DFT code and UppASD 6.0.2"}, "notes": ["The spins are turned slightly, with all the electrons free to relax, and the energy is mapped on E = −Σ J e·e over pairs of unit vectors, so a positive J favours parallel spins.", "The Curie–Weiss temperature is much rougher than an ordering temperature, and can have the wrong sign where couplings compete.", "A coupling's neighbours are the number of such pairs that an atom of its first site has, on average.", "An element's sites are numbered as they come in the structure.", "The remaining notes are on the crystal's structure and ground state.", "r²SCAN can give a metal moments that are too large, or that the real one lacks, and can choose the wrong order."], "caution": "Some of these results are doubtful; see the notes after them.", "values": {"curie_temperature_K": 270, "mean_field_temperature_K": 578, "curie_weiss_temperature_K": 578, "model_keeps_the_order": true, "magnon_bandwidth_meV": 521, "spin_wave_stiffness_meV_Å2": 217, "exchange_stiffness_pJ_per_m": 1.9, "mean_spins_with_what_they_induce_μB": {"Sc1": 1.81}, "chief_couplings": [{"pair": "Sc1–Sc1", "distance_Å": 3.3, "neighbours": 4, "J_meV": 53.4}, {"pair": "Sc1–Sc1", "distance_Å": 4.66, "neighbours": 4, "J_meV": -14.6}, {"pair": "Sc1–Sc1", "distance_Å": 6.59, "neighbours": 4, "J_meV": -5.6}, {"pair": "Sc1–Sc1", "distance_Å": 7.67, "neighbours": 1, "J_meV": -4.5}, {"pair": "Sc1–Sc1", "distance_Å": 8.45, "neighbours": 8, "J_meV": 1.6}]}, "structure": {"cell": {"a": 4.663, "c": 15.563}, "sites": [["Sc", "4e", 0, 0, 0.2465], ["Sc", "8g", 0, 0.5, 0.0999], ["Ru", "2a", 0, 0, 0], ["Pd", "2b", 0, 0, 0.5]], "relaxed_in": "r²SCAN", "starting_structure": "a calculated one from the Alexandria database"}, "ground_state": {"method": "r²SCAN", "program": "dft", "energy_above_hull_meV_per_atom": 74, "magnetic_order": "ferromagnetic"}, "notes_on_the_results": {"notes": ["In this calculation it is a metal. The moment on Sc2 (0.39 μB) counts as induced, and not as a spin. Induced moments are by Hirshfeld's partitioning.", "All of one atom's couplings add up to: Sc1 +149 meV. The model fades them out between 12 and 24 Å, and each sum is of the faded ones, though the chief couplings are given whole.", "In the model this order is stable against every small turn, so no spiral, canting or other order lies lower.", "Couplings that oppose this order cancel 43% of those that favour it. The Monte Carlo's figure is sensitive to errors in that share.", "The magnons are from linear spin-wave theory without anisotropy. Their stiffness is the geometric mean of three principal values that run from 130 to 600 meV Å². The higher magnons would be broadened by the electrons' spin flips.", "The response is on a k-mesh of 512 points, with a smearing of 0.1 eV.", "A metal's distant couplings converge slowly. In our test on 142 metals of up to 16 atoms, by the force theorem, a k-mesh 1.5 times as fine, with the couplings faded out by 36 Å, changed the mean-field temperature by a median 1%. It changed those stiffnesses and magnon speeds that we would give as values by a median 3%, and one in ten by over 14%, and it reversed the order's stability against small turns in 9 of the metals."]}, "run_times": {"this_property": ["r²SCAN single point (8 atoms, 100 k-points, spin-polarised, light settings): 11 s on 4 vCPUs (Intel Xeon).", "r²SCAN single point with exchange couplings (8 atoms, 512 k-points, spin-polarised): 16 min on 8 vCPUs (Intel Xeon).", "UppASD, classical Heisenberg Monte Carlo temperature scan with the model's ground state and spin waves (2 spins and 670 couplings per cell, supercells of some thousands of spins): 5.0 min on 2 vCPUs (AMD EPYC).", "Together these used 2.3 vCPU-hours."]}}